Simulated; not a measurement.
{"material": "amorphous SiO₂/largely crystalline HfO₂ with an oxide layer of 75% Tb and 25% Pr", "family": "dipole layers between amorphous silica and largely crystalline hafnia", "design": {"dopant": "Pr", "codopant": "Tb", "share": 75}, "added_cations_1e14_per_cm2": {"Pr": 1.81, "Tb": 5.44}, "method": "Learned potentials made this structure. NEP89 quenched the two films, and PET-MAD relaxed them, and then, with every mass set to 25 u, melted the middle of the stack at 5000 K, held it at 3200 K for 4.5 ps, cooled it to 1400 K in 9 ps and then to 100 K, and relaxed it. r²SCAN in our DFT code at 500 eV (PAW, Γ point, dipole correction) then relaxed it for up to 12 steps, towards 0.12 eV/Å. Atoms tagged 0 stayed where the potentials put them, and those tagged 2 moved as one body. The undoped stacks' and crystalline oxides' values were calculated beforehand in our DFT code, with the same PAW files. A threshold shift is the vacuum step of a blank, which is the same stack with a layer of HfO₂, less this stack's. The learned potential is poor for open 4f shells, so it melted La in place of Pr, and only the DFT relaxation tells the two apart. There Pr is trivalent, with its 4f electrons held in the core, so their levels are left out of the gap. The learned potential is poor for open 4f shells, so it melted Y in place of Tb, and only the DFT relaxation tells the two apart. There Tb is trivalent, with its 4f electrons held in the core, so their levels are left out of the gap.", "check_against_measurements": "This method missed its check: for six elements, differences between mean shifts were 0.32 V off, where 0.25 was allowed and predicting no change gives 0.44. That supports a large change's direction, and not its size. The other quantities are unchecked. No measured shift was compared for Pr. No measured shift was compared for Tb.", "limits": "There is no silicon channel, gate metal or fixed charge, and the layer was put at the interface by hand. The potentials have no explicit long-range electrostatics. PET-MAD's energies favour large dipoles more than r²SCAN's do, so it probably exaggerates differences between layers. The slab's free faces can set its gap. The melt's height is fixed by an assumed volume for each oxide, which the added thickness mostly repeats.", "note": "This is one small glass. Its step scatters from glass to glass by 0.6 to 1.2 V, depending on the layer, so only the mean of many is a prediction. A state's shares are as our DFT code divides it among the atoms, and another division would give other shares.", "caution": "Some of these results are doubtful; see the notes after them.", "zero_of_the_shifts": "The blank only adds HfO₂ to HfO₂, which should shift nothing, yet its vacuum step lies 0.26 ± 0.05 V from that of the stack with no layer, for an unknown cause. So the zero of these shifts is unsure by about that much, and those from the blank were mostly more negative than the measured ones.", "threshold_shift_of_all_cells_V": {"mean": -0.464, "standard_error": 0.074, "cells": 128, "mean_from_the_stack_with_no_layer": -0.199}, "r2SCAN": {"vacuum_step_hafnia_less_silica_eV": -0.532, "slab_gap_eV": 4.317, "highest_filled_state_shares": {"O": 0.96, "Si": 0.0, "Hf": 0.03, "Pr": 0.01, "Tb": 0.01}, "lowest_empty_state_shares": {"O": 0.41, "Si": 0.0, "Hf": 0.57, "Pr": 0.0, "Tb": 0.01}, "threshold_shift_V": -0.993, "largest_force_left_eV_per_angstrom": 0.074, "dopants": {"Pr": {"effective_coordination_number": 5.89, "oxygen_bond_angstrom": 2.464, "share_of_its_oxygens_on_Si": 0.42, "share_of_its_oxygens_on_Hf": 0.42}, "Tb": {"effective_coordination_number": 5.35, "oxygen_bond_angstrom": 2.285, "share_of_its_oxygens_on_Si": 0.5, "share_of_its_oxygens_on_Hf": 0.41}}, "Si_O_Si_bridges": 43, "oxygens_on_one_Si": 10, "O_O_bonds": 0}, "structure_from_the_learned_potentials": {"cell_angstrom": [10.5, 10.5, 29.0], "elements": "O Si Si O O O Si O O O O Si O Si Si O Si Si O O O Si Si O O O O O O O O O Si O O O Si Si O O O Si O O O O Si O Si O Si O O O O Si O O Si Si O O Si Si O O Si O Si O O O Hf O O Hf O O Hf O O O Hf Hf Hf O O Hf O O Hf O O Hf O O O Hf O O O O O O Hf Hf O O O O O O O O O O O Hf Hf O O O O O O Hf Hf O O Hf O O Hf Hf Hf O O O O Hf O Hf Hf Hf Pr O O Tb O Tb O O Pr O Tb Tb Tb O O O O O O Tb", "tags": "11011110011110101111101110110111100101000000001100000110011111001001000012212211222112212211122211111112211121121222122111212212221122222111122111111111111111111111", "positions_angstrom": [[1.872, 2.724, 9.166], [1.686, 7.999, 9.208], [0.545, 3.571, 8.672], [0.378, 2.861, 12.262], [10.307, 4.033, 10.011], [8.455, 3.1, 11.829], [6.769, 5.104, 13.981], [4.433, 6.752, 5.085], [5.133, 9.379, 5.581], [5.41, 9.757, 10.43], [4.864, 5.519, 9.308], [9.738, 6.807, 10.887], [5.91, 9.699, 13.12], [8.955, 9.348, 6.721], [4.438, 6.864, 13.503], [5.259, 4.156, 5.141], [9.697, 9.44, 11.782], [4.93, 9.235, 11.918], [0.823, 9.442, 11.98], [5.921, 6.469, 14.112], [6.671, 4.831, 12.37], [8.358, 6.497, 7.975], [2.191, 9.966, 11.335], [3.852, 7.826, 14.644], [3.219, 3.256, 11.44], [4.256, 7.725, 7.522], [8.734, 6.467, 9.599], [10.364, 5.696, 11.858], [6.817, 6.023, 7.899], [3.488, 9.917, 12.294], [0.408, 7.566, 10.044], [4.686, 7.619, 12.051], [5.596, 0.489, 9.344], [9.848, 2.943, 7.698], [9.446, 10.3, 7.935], [3.473, 5.557, 13.428], [4.066, 5.213, 5.519], [2.963, 2.176, 10.268], [5.896, 3.523, 7.551], [5.955, 1.586, 5.626], [10.474, 4.151, 5.408], [6.244, 3.152, 6.005], [1.408, 8.662, 7.758], [2.59, 8.597, 5.518], [10.284, 9.016, 5.796], [8.441, 7.936, 7.295], [6.855, 3.503, 11.474], [9.681, 1.565, 10.018], [6.064, 0.06, 6.239], [7.864, 3.404, 5.819], [1.165, 8.214, 6.225], [2.559, 4.74, 5.071], [1.379, 4.453, 7.574], [7.229, 0.835, 9.41], [2.066, 0.983, 10.898], [1.242, 4.994, 6.023], [0.971, 6.608, 6.054], [2.519, 6.6, 9.127], [9.858, 2.806, 11.026], [8.806, 0.363, 9.347], [4.409, 1.585, 9.686], [6.799, 3.94, 9.903], [9.262, 3.897, 6.483], [3.867, 6.323, 8.312], [2.547, 9.067, 10.033], [5.434, 0.229, 7.739], [4.122, 8.143, 5.924], [9.089, 9.599, 10.284], [6.134, 4.733, 8.612], [9.126, 5.378, 7.125], [7.634, 10.082, 6.082], [3.843, 5.244, 7.118], [2.33, 10.32, 16.592], [5.517, 7.794, 22.112], [5.516, 0.017, 21.919], [0.242, 7.684, 18.083], [9.016, 7.794, 22.111], [7.268, 5.308, 23.873], [9.183, 0.253, 16.321], [7.579, 3.891, 19.698], [9.019, 0.017, 21.919], [0.266, 2.867, 23.923], [9.016, 4.015, 23.5], [9.05, 5.316, 19.826], [3.728, 2.911, 18.075], [3.765, 5.308, 23.874], [9.014, 2.543, 22.111], [4.038, 7.927, 18.75], [3.766, 8.116, 23.926], [7.266, 2.866, 23.929], [8.964, 2.156, 19.656], [5.256, 1.348, 18.017], [5.523, 6.555, 18.37], [9.018, 9.264, 23.502], [0.267, 8.116, 23.925], [0.267, 0.059, 23.876], [0.502, 10.384, 15.859], [2.185, 5.318, 19.688], [8.976, 6.423, 18.124], [6.041, 9.102, 18.918], [7.292, 6.498, 20.21], [2.274, 6.84, 18.22], [8.138, 9.667, 15.062], [0.265, 5.309, 23.874], [2.017, 4.014, 23.5], [7.3, 7.704, 18.268], [3.856, 4.072, 19.838], [5.991, 1.085, 15.208], [7.266, 0.057, 23.876], [7.212, 1.234, 20.29], [5.552, 3.927, 17.954], [9.018, 5.268, 21.916], [3.788, 8.971, 17.048], [2.017, 0.017, 21.919], [5.517, 5.268, 21.917], [5.517, 2.543, 22.113], [9.061, 8.954, 17.634], [5.517, 4.015, 23.5], [7.266, 6.679, 22.4], [8.544, 1.581, 17.796], [0.345, 6.494, 20.06], [3.68, 9.476, 19.907], [2.017, 2.542, 22.111], [6.89, 7.741, 16.369], [3.766, 2.867, 23.926], [3.766, 1.428, 22.402], [5.712, 4.975, 19.674], [7.267, 8.116, 23.927], [2.015, 5.268, 21.917], [2.017, 9.264, 23.501], [3.442, 0.377, 15.118], [10.202, 3.753, 19.564], [0.266, 6.678, 22.399], [5.517, 9.264, 23.502], [0.265, 1.428, 22.4], [2.016, 7.794, 22.109], [3.766, 0.058, 23.877], [2.121, 4.26, 17.986], [3.736, 6.552, 20.299], [2.022, 0.26, 19.792], [1.298, 9.386, 18.458], [7.266, 1.428, 22.402], [3.766, 6.679, 22.399], [5.434, 0.345, 19.732], [2.422, 5.505, 15.909], [3.677, 3.31, 16.063], [6.257, 3.81, 14.791], [5.3, 9.359, 15.381], [9.183, 7.892, 12.044], [1.786, 4.714, 12.244], [9.159, 0.117, 12.669], [2.398, 1.248, 17.981], [4.24, 2.307, 14.082], [8.747, 1.965, 15.111], [7.398, 0.85, 13.486], [8.765, 7.538, 15.293], [9.669, 3.652, 13.986], [1.094, 4.442, 14.384], [8.318, 5.432, 14.45], [0.333, 7.135, 16.202], [0.22, 1.179, 20.227], [3.706, 1.432, 20.261], [6.092, 2.254, 12.155], [6.687, 2.553, 16.662]]}, "structure_after_r2SCAN": {"cell_angstrom": [10.5, 10.5, 29.0], "elements": "O Si Si O O O Si O O O O Si O Si Si O Si Si O O O Si Si O O O O O O O O O Si O O O Si Si O O O Si O O O O Si O Si O Si O O O O Si O O Si Si O O Si Si O O Si O Si O O O Hf O O Hf O O Hf O O O Hf Hf Hf O O Hf O O Hf O O Hf O O O Hf O O O O O O Hf Hf O O O O O O O O O O O Hf Hf O O O O O O Hf Hf O O Hf O O Hf Hf Hf O O O O Hf O Hf Hf Hf Pr O O Tb O Tb O O Pr O Tb Tb Tb O O O O O O Tb", "tags": "11011110011110101111101110110111100101000000001100000110011111001001000012212211222112212211122211111112211121121222122111212212221122222111122111111111111111111111", "positions_angstrom": [[1.888, 2.763, 9.136], [1.652, 7.986, 9.227], [0.545, 3.571, 8.672], [0.387, 3.004, 12.237], [10.33, 4.086, 10.0], [8.429, 3.089, 11.756], [6.775, 5.53, 13.812], [4.433, 6.752, 5.085], [5.133, 9.379, 5.581], [5.394, 9.867, 10.312], [4.853, 5.5, 9.31], [9.612, 6.865, 10.919], [5.92, 9.912, 12.949], [8.955, 9.348, 6.721], [4.375, 7.072, 13.274], [5.259, 4.156, 5.141], [9.668, 9.548, 11.771], [4.925, 9.406, 11.796], [0.794, 9.52, 11.988], [5.909, 6.872, 13.827], [6.992, 5.147, 12.226], [8.358, 6.497, 7.975], [2.159, 10.028, 11.32], [3.674, 7.965, 14.415], [3.145, 3.32, 11.417], [4.256, 7.725, 7.522], [8.69, 6.555, 9.589], [10.026, 5.665, 11.893], [6.817, 6.023, 7.899], [3.481, 10.042, 12.237], [0.449, 7.446, 10.152], [4.631, 7.806, 11.827], [5.613, 0.611, 9.298], [9.848, 2.943, 7.698], [9.446, 10.3, 7.935], [3.529, 5.699, 13.097], [4.066, 5.213, 5.519], [2.958, 2.225, 10.247], [5.896, 3.523, 7.551], [5.955, 1.586, 5.626], [10.474, 4.151, 5.408], [6.244, 3.152, 6.005], [1.408, 8.662, 7.758], [2.59, 8.597, 5.518], [10.284, 9.016, 5.796], [8.441, 7.936, 7.295], [6.925, 3.748, 11.42], [9.731, 1.603, 9.984], [6.064, 0.06, 6.239], [7.864, 3.404, 5.819], [1.165, 8.214, 6.225], [2.559, 4.74, 5.071], [1.379, 4.453, 7.574], [7.257, 0.926, 9.381], [2.04, 1.018, 10.798], [1.242, 4.994, 6.023], [0.971, 6.608, 6.054], [2.516, 6.6, 9.126], [9.877, 2.835, 11.018], [8.825, 0.41, 9.328], [4.427, 1.707, 9.651], [6.926, 4.034, 9.834], [9.262, 3.897, 6.483], [3.867, 6.323, 8.312], [2.482, 9.073, 10.048], [5.434, 0.229, 7.739], [4.122, 8.143, 5.924], [9.127, 9.629, 10.24], [6.134, 4.733, 8.612], [9.126, 5.378, 7.125], [7.634, 10.082, 6.082], [3.843, 5.244, 7.118], [2.082, 11.09, 16.228], [5.189, 8.692, 21.727], [5.188, 0.915, 21.533], [-0.023, 8.452, 17.746], [8.689, 8.692, 21.725], [6.941, 6.206, 23.488], [8.995, 0.901, 16.133], [7.322, 4.732, 19.382], [8.691, 0.915, 21.534], [-0.062, 3.765, 23.538], [8.689, 4.913, 23.115], [8.758, 6.16, 19.434], [3.456, 3.674, 17.78], [3.438, 6.206, 23.488], [8.687, 3.441, 21.725], [3.715, 8.715, 18.407], [3.438, 9.014, 23.54], [6.938, 3.764, 23.544], [8.675, 3.012, 19.335], [4.891, 2.033, 17.631], [5.18, 7.324, 18.038], [8.69, 10.162, 23.117], [-0.06, 9.014, 23.54], [-0.06, 0.956, 23.491], [0.274, 11.076, 15.52], [1.853, 6.104, 19.319], [8.657, 7.178, 17.679], [5.707, 9.896, 18.547], [7.002, 7.36, 19.83], [1.973, 7.579, 17.834], [7.964, 10.286, 14.935], [-0.062, 6.206, 23.488], [1.69, 4.912, 23.115], [7.004, 8.505, 17.96], [3.561, 4.943, 19.489], [5.78, 1.58, 14.922], [6.939, 0.955, 23.491], [6.873, 2.11, 19.902], [5.334, 4.594, 17.699], [8.691, 6.166, 21.531], [3.412, 9.621, 16.632], [1.69, 0.915, 21.534], [5.19, 6.166, 21.532], [5.19, 3.441, 21.728], [8.769, 9.72, 17.487], [5.19, 4.912, 23.115], [6.938, 7.577, 22.015], [8.332, 2.341, 17.514], [0.02, 7.368, 19.678], [3.371, 10.326, 19.512], [1.69, 3.44, 21.726], [6.56, 8.467, 16.075], [3.439, 3.765, 23.541], [3.439, 2.326, 22.016], [5.43, 5.765, 19.316], [6.94, 9.014, 23.542], [1.688, 6.166, 21.532], [1.689, 10.162, 23.116], [3.182, 1.044, 14.722], [9.949, 4.625, 19.219], [-0.062, 7.576, 22.014], [5.19, 10.162, 23.117], [-0.062, 2.326, 22.015], [1.689, 8.692, 21.724], [3.439, 0.956, 23.492], [1.829, 4.993, 17.652], [3.34, 7.431, 19.948], [1.701, 1.093, 19.402], [1.006, 10.17, 18.126], [6.938, 2.326, 22.017], [3.438, 7.577, 22.014], [5.112, 1.131, 19.381], [2.261, 6.17, 15.6], [3.491, 4.064, 15.797], [6.088, 4.305, 14.556], [5.004, 9.925, 15.074], [9.141, 8.003, 12.057], [1.7, 4.935, 11.985], [9.086, 0.249, 12.572], [2.088, 2.042, 17.597], [4.122, 2.982, 13.818], [8.535, 2.507, 14.846], [7.335, 1.238, 13.316], [8.492, 8.095, 15.051], [9.592, 4.187, 13.772], [1.062, 4.925, 14.086], [8.231, 5.888, 14.443], [0.054, 7.892, 15.869], [-0.07, 2.055, 19.862], [3.392, 2.297, 19.86], [5.952, 2.674, 12.075], [6.442, 3.116, 16.409]]}, "notes_on_the_results": {"known_limit": "Where our DFT code holds a lanthanide's 4f shell in the core, it uses pslibrary's PAW files with an added f projector. That projector was set by agreement with VASP, so a repeat in VASP isn't wholly independent. "}, "run_times": ["melt and quench of 2 cells with the learned potential PET-MAD, 64 runs (164 atoms): 2,642 to 5,636 s each on 4 vCPUs (AMD EPYC, Intel Xeon).", "r²SCAN relaxation in our DFT code, 128 runs (164 atoms): 145 to 1,518 s each on 16 vCPUs (AMD EPYC, Intel Xeon).", "HSE06 single point in our DFT code, 4 runs (164 atoms): 459 to 726 s each on 16 vCPUs (AMD EPYC)."]}